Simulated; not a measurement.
{"formula": "ZnMoO4", "space_group": "P2/c", "property": "large polarons", "method": {"name": "r²SCAN, by Fröhlich's model and Feynman's solution of it, from the band masses, the Born charges and the vibrations at Γ", "program": "dft", "known_error": "In our tests on six simple semiconductors and halides, the electrons' coupling lay within 20% of the value that follows from measurements in five (listed by Devreese, arXiv:cond-mat/0004497) and was half of it in CuCl (whose measured phonon we took from memory), and holes, edges of d or f bands and compounds of Pb, Bi or Po weren't tested."}, "notes": ["Masses are in electron masses, at the polar phonons' energy from each band edge, and α is the Fröhlich coupling. The model leaves out short-range forces, which can trap a carrier whatever its α.", "Here k is in the reciprocal vectors of the cell that is given.", "The remaining notes are on the crystal's structure and ground state.", "The gap in r²SCAN is typically 20 to 30% too narrow, by our tests."], "values": {"electron_frohlich_coupling": 2.27, "electron_polaron_binding_meV": 150, "electron_polaron_mass_m_e": 2.0, "hole_frohlich_coupling": null, "hole_polaron_binding_meV": null, "hole_polaron_mass_m_e": null, "mean_longitudinal_polar_phonon_meV": 64}, "structure": {"cell": {"a": 4.677, "b": 5.742, "c": 4.869, "beta": 90.13}, "sites": [["Zn", "2e", 0, 0.1873, 0.25], ["Mo", "2f", 0.5, 0.6898, 0.25], ["O", "4g", 0.2444, 0.1232, 0.5942], ["O", "4g", 0.2825, 0.3946, 0.0598]], "relaxed_in": "r²SCAN", "starting_structure": "a calculated one from the Materials Project"}, "ground_state": {"method": "r²SCAN", "program": "dft", "energy_above_hull_meV_per_atom": 0, "magnetic_order": "none"}, "notes_on_the_results": {"notes": ["ε∞ is 5.46 and ε₀ is 19.8, and 1/ε∞ − 1/ε₀, as a mean over directions, is 0.132. The longitudinal polar modes that screen most lie between 25 and 109 meV. One mean stands for them only roughly.", "Electrons, at the zone-boundary point k = (0, 0.5, 0): the conductivity mass is 1.2, and α uses ⟨√m⟩² = 1.3. Summed over the polar modes, α is 2.27, and with a mean phonon of 64 meV the length √(ħ/2mω) is 6.8 Å. The polaron is bound by 150 meV, and its mass is 2.0.", "Holes, at a point near k = (0.03, 0.1, −0.25): the conductivity mass is 2.4, and α uses ⟨√m⟩² = 2.8. Summed over the polar modes, α is 3.39, and with a mean phonon of 64 meV the length √(ħ/2mω) is 4.6 Å. The polaron is bound by 227 meV, and its mass is 6.0. With the band's anisotropy, the coupling is taken to add to the polaron's mass as α = 3.95 would in a round band. By direction and band, the masses run from about 1.4 to 6.9 or more, so one mass stands for them only roughly. So heavy a carrier, with so short a length, may really be a small polaron, which this model doesn't describe. None of these numbers for the holes counts as a value, since in r²SCAN another valley, or a flat stretch of the band, lies within 0.05 eV of their edge, and the model leaves that out."]}, "run_times": {"this_property": ["r²SCAN DFPT Γ-point phonons, permittivity and Born charges with their ground state (12 atoms, 108 k-points): 2.0 min on 16 vCPUs (AMD EPYC).", "r²SCAN single point with band energies, 5 runs (12 atoms, 72 k-points): from 7 s (bands at 1 k-point) to 16 s (bands at 105 k-points) on 4 vCPUs (Intel Xeon), summing to 49 s.", "r²SCAN single point with band energies (12 atoms, 72 k-points, bands at 393 k-points): 17 s on 16 vCPUs (AMD EPYC).", "Together these used 40 vCPU-minutes."]}}